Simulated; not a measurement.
{"formula": "AgSeH", "space_group": "Ama2", "property": "effective masses", "method": {"name": "r²SCAN without spin–orbit coupling or phonons, as the bare bands' conductivity masses, averaged over each edge's carriers at 300 K", "program": "The DFT code and BoltzTraP2 26.3.1"}, "notes": ["A carrier's mass is the harmonic mean over directions.", "The distance to the next band is the least at one k-point, among the states within 0.1 eV of the edge.", "The remaining notes are on the crystal's structure and ground state.", "r²SCAN puts Cu's and Ag's filled d levels too high, so such a compound's gap is typically 0.6 to 1.1 eV too narrow, and can close."], "caution": "Some of these results are doubtful; see the notes after them.", "structure": {"cell": {"a": 6.036, "b": 6.693, "c": 5.977}, "sites": [["Ag", "4a", 0, 0, 0], ["H", "4b", 0.25, 0.0833, 0.4967], ["Se", "4b", 0.25, 0.2224, 0.3065]], "relaxed_in": "r²SCAN", "starting_structure": "a calculated one, made by putting other elements into a structure from the Materials Project or the Crystallography Open Database and relaxing it with the learned potential PET-OMat"}, "values": {"electron_mass_mₑ": 0.19, "electron_masses_by_direction_mₑ": {"along a": 0.12, "along b": 0.22, "along c": 0.34}, "electron_density_of_states_mass_mₑ": 0.2, "effective_density_of_conduction_states_at_300_K_per_cm3": 2.2e+18, "conduction_bottom_at": "Γ", "distance_to_the_next_conduction_band_eV": 1.66, "hole_mass_mₑ": 0.36, "hole_masses_by_direction_mₑ": {"along a": 0.16, "along c": 0.88, "along b": 1.2}, "hole_density_of_states_mass_mₑ": 0.51, "effective_density_of_valence_states_at_300_K_per_cm3": 9.2e+18, "valence_top_at": "Γ", "distance_to_the_next_valence_band_eV": 0.79}, "ground_state": {"method": "r²SCAN", "program": "dft", "energy_above_hull_meV_per_atom": 12, "magnetic_order": "none"}, "notes_on_the_results": {"notes": ["The gap of these bands, 0.72 eV, is well under HSE06's with spin–orbit coupling, 1.29, so a light band's mass is probably too light."], "on_the_method": {"known_error": "These bands' gap is far from HSE06's, which our tests don't cover, and a light band's mass can then be off by a factor of two or more."}}, "run_times": {"this_property": ["r²SCAN single point with band energies, 4 runs (6 atoms, 192 k-points): from 20 s (bands at 111 k-points) to 27 s (bands at 129 k-points) on 4 vCPUs (Intel Xeon), summing to 91 s.", "r²SCAN single point with band energies, 2 runs (6 atoms, 192 k-points, bands at 320 k-points): 11 to 12 s each on 16 vCPUs (Intel Xeon).", "BoltzTraP2, band interpolation and Boltzmann transport (6 atoms, 3 bands, 448 irreducible k-points): 23 s on 4 vCPUs (AMD EPYC).", "Together these used 14 vCPU-minutes."]}}